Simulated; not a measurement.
{"formula": "C28H26N4O10S2", "space_group": "P-1", "property": "spin–orbit splittings at the band edges", "method": {"name": "r²SCAN with spin–orbit coupling", "program": "dft", "known_error": "In our tests on 11 semiconductors with no atom heavier than tellurium, r²SCAN's split-off energies were typically 5% under the measured ones (in Carrier and Wei, arXiv:cond-mat/0403409), while its gaps are usually too narrow, and its spin splittings have had only one test against measurement (Sakano et al., arXiv:1205.3005)."}, "notes": ["The bands, and so the gap, were made self-consistent with spin–orbit coupling, with no atom moved.", "The crystal has an inversion, which with time reversal keeps every level twofold, so no band's spins are split.", "Coordinates of k are in the reciprocal axes of the conventional cell.", "The remaining notes are on the crystal's structure and ground state.", "In a crystal of molecules, the gap in r²SCAN+rVV10 was typically 35 to 45% narrower than by G₀W₀ in our tests."], "values": {"r²SCAN_gap_without_the_coupling_eV": 2.04, "r²SCAN_gap_with_the_coupling_eV": 2.04, "valence_top_at": "zone-boundary point k = (0.5, 0.5, 0)", "conduction_bottom_at": "near k = (0.5, 0.49, 0.48)", "valence_spin_splitting_meV": 0, "valence_spin_splitting_coefficient_α_eV_Å": 0, "conduction_spin_splitting_meV": 0, "conduction_spin_splitting_coefficient_α_eV_Å": 0}, "structure": {"cell": {"a": 5.484, "b": 7.868, "c": 15.741, "alpha": 81.38, "beta": 86.98, "gamma": 77.84}, "sites": [["C", "2i", 0.0018, 0.0201, 0.2684], ["C", "2i", 0.1253, 0.0698, 0.1939], ["C", "2i", 0.1551, 0.1672, 0.993], ["C", "2i", 0.1935, 0.6838, 0.8416], ["C", "2i", 0.1813, 0.2695, 0.065], ["C", "2i", 0.2255, 0.8754, 0.7095], ["C", "2i", 0.2568, 0.5607, 0.527], ["C", "2i", 0.3262, 0.7276, 0.7677], ["C", "2i", 0.3109, 0.3541, 0.6628], ["C", "2i", 0.3311, 0.1993, 0.9172], ["C", "2i", 0.3434, 0.9218, 0.6271], ["C", "2i", 0.3417, 0.6327, 0.4482], ["C", "2i", 0.3802, 0.0533, 0.4973], ["C", "2i", 0.4136, 0.4278, 0.5792], ["H", "2i", 0.0354, 0.799, 0.0308], ["H", "2i", 0.083, 0.9005, 0.3088], ["H", "2i", 0.0672, 0.6048, 0.5492], ["H", "2i", 0.0861, 0.5941, 0.219], ["H", "2i", 0.1226, 0.4106, 0.0478], ["H", "2i", 0.1961, 0.0264, 0.0162], ["H", "2i", 0.2607, 0.5671, 0.8869], ["H", "2i", 0.2171, 0.7348, 0.4085], ["H", "2i", 0.3044, 0.9964, 0.1744], ["H", "2i", 0.2905, 0.6199, 0.1471], ["H", "2i", 0.3742, 0.2435, 0.0851], ["H", "2i", 0.3972, 0.1993, 0.7723], ["H", "2i", 0.5053, 0.6418, 0.7574], ["O", "2i", 0.0884, 0.3952, 0.6814], ["O", "2i", 0.1785, 0.5429, 0.1714], ["O", "2i", 0.3123, 0.1194, 0.8542], ["O", "2i", 0.4809, 0.2969, 0.9219], ["O", "2i", 0.4763, 0.2449, 0.7127], ["N", "2i", 0.0307, 0.2178, 0.1413], ["N", "2i", 0.2271, 0.0402, 0.566], ["S", "2i", 0.3496, 0.1789, 0.3978]], "relaxed_in": "r²SCAN+rVV10", "starting_structure": "a measured one from the Crystallography Open Database"}, "ground_state": {"method": "r²SCAN+rVV10", "program": "dft", "energy_above_hull_meV_per_atom": 201, "magnetic_order": "none"}, "notes_on_the_results": {"notes": ["Without the coupling, neither edge is a threefold level that lies clear of the other bands, so no split-off energy is given.", "The remaining notes are on the crystal's structure and ground state.", "Its volume ends 6% smaller than in the measured structure from which it began. The calculation leaves out thermal and zero-point expansion."]}, "run_times": {"this_property": ["r²SCAN single point, 2 runs (70 atoms): 18 s (18 k-points) and 57 s (72 k-points) on 16 vCPUs (Intel Xeon).", "r²SCAN single point with band energies, 2 runs (70 atoms, 18 k-points): 29 s (bands at 40 k-points) and 53 s (bands at 72 k-points) on 16 vCPUs (Intel Xeon).", "r²SCAN+SOC single point with band energies (70 atoms, 18 k-points, with a search for the band edges over many further k-points): 61 s on 16 vCPUs (Intel Xeon).", "Together these used 58 vCPU-minutes."]}}